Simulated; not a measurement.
{"material": "amorphous Y₀.₆Lu₀.₄O₁.₅ on GaP", "family": "amorphous insulators on silicon, germanium and other cubic channels", "design": {"channel": "GaP", "host": "Y", "guest": "Lu", "share": 0.4, "nitrogen": 0}, "what": "one periodic stack of amorphous Y₀.₆Lu₀.₄O₁.₅ and GaP(001), with two interfaces", "formula": "Ga48Lu18Y28O81P40", "method": "A stack is periodic, with two abrupt interfaces on GaP(001), and has no native oxide, interlayer, hydrogen or fixed charge. Both of the channel's faces end in Ga. The insulator has just enough extra anions to take the electrons of the faces' cut bonds. The insulator was melted and quenched between the faces by the learned potential PET-MAD, with every mass set to 25 u, under restraints that keep the channel whole, its back bonds free of anions, the anions apart and the film unpolarised. Then r²SCAN relaxed it for up to about eight steps at one k-point, with the channel's inner planes held, and lined up the two sides by the potentials at their atoms. The insulator's edges are medians over 6 cells of the glass alone, which PET-MAD quenched and r²SCAN relaxed. They are from PBE0 with 1/ε∞ of exact exchange, in one snapshot of PET-MAD's zero-point and 300 K vibrations. The channel's edges are HSE06's at r²SCAN's lattice, with the valence edge raised as spin–orbit coupling raises r²SCAN's. The code is our DFT code, but for the channel's lattice and spin–orbit shift and the glass's ε∞, which are VASP's.", "check_against_measurements": {"summary": "This method failed its check, against internal photoemission from one group on 12 channels and photoemission from seven groups on silicon. Between channels, a change in the insulator's conduction edge over the channel's valence edge was 0.68 eV off (root mean square), where 0.5 was allowed and predicting no change gives 0.70. A change of insulator was 0.69 eV off for electrons, against 0.64, and 0.87 for holes, against 0.92. Without silica, both were about twice as far off as predicting no change. Against internal photoemission, the conduction edges of insulators other than silica lay 0.5 eV too low on silicon, on average, and 0.5 eV too high on germanium. Barriers for holes were 0.7 eV too high on average, and Al₂O₃'s and HfO₂'s on silicon 0.9 to 2.3 eV too high. Nine of the alloy channels weren't compared, SiGe among them. The channel's gap, which the barrier for electrons subtracts, is unchecked, as are the density, the permittivity and the bonds.", "properties": {}}, "caveats": ["The potential feels no long-range field, and it sets where the ions near the interface end up, and so the interface's dipole. Melting eight pairs again in r²SCAN moved their mean barriers by up to 0.7 eV, and the standard errors leave that out.", "A stack has a gap if r²SCAN gives it over 0.3 eV at its one k-point. The others are averaged in, and the mean is unsound if they are the majority.", "By our own rule, a cell is partly crystallised if its cations' strongest Bragg peak is over half a perfect crystal's. Glassy ones have 0.15 to 0.4 of it, and some lie between.", "The hybrid's gaps of these glasses can miss those of real films by about 2 eV either way. Silica's is 9.9 eV against a measured 8.9 (Afanas'ev and Stesmans, 2000)."], "this_stack": {"electron_barrier_ev": 0.871, "hole_barrier_ev": 2.32, "r2scan_gap_at_one_k_point_ev": 2.054}, "mean_of_all_stacks": {"electron_barrier_ev": 1.122, "hole_barrier_ev": 2.069, "percent_with_a_gap": 100.0}, "partly_crystallised": false, "strongest_bragg_peak_of_the_cations": 0.41, "mean_atom_of_the_channel_faces": {"bonds_to_insulator_anions": 2.125, "bonds_to_insulator_cations": 0.0, "bonds_along_the_face": 0.0, "share_with_under_four_bonds": 0.0}, "largest_force_left_ev_angstrom": 0.093, "quench_ps": 13.8, "structure_from_learned_potential": {"lattice_angstrom": [[10.9, 0.0, 0.0], [0.0, 10.9, 0.0], [0.0, 0.0, 30.869]], "sites_fractional": [["Ga", 0.01, 0.0051, 0.4288], ["Ga", 0.2451, 0.2231, 0.4539], ["Ga", 0.9969, 0.4911, 0.441], ["Ga", 0.2236, 0.7267, 0.4454], ["Ga", 0.5189, 0.0319, 0.443], ["Ga", 0.7718, 0.2175, 0.4596], ["Ga", 0.462, 0.4858, 0.4341], ["Ga", 0.7832, 0.8035, 0.4394], ["P", 0.1291, 0.3646, 0.4024], ["P", 0.3729, 0.1297, 0.3998], ["P", 0.1365, 0.8681, 0.3959], ["P", 0.3585, 0.6286, 0.3943], ["P", 0.6267, 0.373, 0.4027], ["P", 0.8679, 0.1312, 0.3968], ["P", 0.6276, 0.8889, 0.3981], ["P", 0.87, 0.6288, 0.4], ["Ga", 0.0005, 0.2543, 0.3546], ["Ga", 0.2575, 0.0022, 0.3535], ["Ga", 0.001, 0.7479, 0.3533], ["Ga", 0.2427, 0.4929, 0.353], ["Ga", 0.5013, 0.2537, 0.3554], ["Ga", 0.7505, 0.0043, 0.3516], ["Ga", 0.5001, 0.7516, 0.3541], ["Ga", 0.7432, 0.4981, 0.355], ["P", 0.125, 0.125, 0.309], ["P", 0.375, 0.375, 0.309], ["P", 0.125, 0.625, 0.309], ["P", 0.375, 0.875, 0.309], ["P", 0.625, 0.125, 0.309], ["P", 0.875, 0.375, 0.309], ["P", 0.625, 0.625, 0.309], ["P", 0.875, 0.875, 0.309], ["Ga", 0.0, 0.0, 0.2648], ["Ga", 0.25, 0.25, 0.2648], ["Ga", 0.0, 0.5, 0.2648], ["Ga", 0.25, 0.75, 0.2648], ["Ga", 0.5, 0.0, 0.2648], ["Ga", 0.75, 0.25, 0.2648], ["Ga", 0.5, 0.5, 0.2648], ["Ga", 0.75, 0.75, 0.2648], ["P", 0.125, 0.375, 0.2207], ["P", 0.375, 0.125, 0.2207], ["P", 0.125, 0.875, 0.2207], ["P", 0.375, 0.625, 0.2207], ["P", 0.625, 0.375, 0.2207], ["P", 0.875, 0.125, 0.2207], ["P", 0.625, 0.875, 0.2207], ["P", 0.875, 0.625, 0.2207], ["Ga", 0.0, 0.25, 0.1766], ["Ga", 0.25, 0.0, 0.1766], ["Ga", 0.0, 0.75, 0.1766], ["Ga", 0.25, 0.5, 0.1766], ["Ga", 0.5, 0.25, 0.1766], ["Ga", 0.75, 0.0, 0.1766], ["Ga", 0.5, 0.75, 0.1766], ["Ga", 0.75, 0.5, 0.1766], ["P", 0.125, 0.125, 0.1324], ["P", 0.375, 0.375, 0.1324], ["P", 0.125, 0.625, 0.1324], ["P", 0.375, 0.875, 0.1324], ["P", 0.625, 0.125, 0.1324], ["P", 0.875, 0.375, 0.1324], ["P", 0.625, 0.625, 0.1324], ["P", 0.875, 0.875, 0.1324], ["Ga", 0.998, 0.006, 0.0894], ["Ga", 0.2531, 0.2565, 0.0831], ["Ga", 0.0002, 0.4999, 0.0893], ["Ga", 0.2517, 0.7495, 0.0892], ["Ga", 0.4939, 0.0071, 0.0849], ["Ga", 0.7548, 0.2441, 0.0876], ["Ga", 0.4963, 0.4979, 0.0864], ["Ga", 0.745, 0.7519, 0.0898], ["P", 0.1225, 0.3915, 0.0399], ["P", 0.374, 0.1317, 0.0337], ["P", 0.1216, 0.8781, 0.0489], ["P", 0.3697, 0.6288, 0.0399], ["P", 0.6188, 0.3562, 0.0432], ["P", 0.8891, 0.1311, 0.0404], ["P", 0.6276, 0.8764, 0.0438], ["P", 0.8681, 0.6241, 0.0486], ["Ga", 0.0002, 0.2746, 0.9916], ["Ga", 0.2395, 0.9843, 0.9986], ["Ga", 0.984, 0.7632, 0.0094], ["Ga", 0.194, 0.5594, 0.9945], ["Ga", 0.5452, 0.2155, 0.9855], ["Ga", 0.7686, 0.9897, 0.0029], ["Ga", 0.4835, 0.7772, 0.0], ["Ga", 0.7628, 0.4757, 0.0091], ["Y", 0.0696, 0.1323, 0.64], ["O", 0.523, 0.0294, 0.7587], ["O", 0.7232, 0.7353, 0.4907], ["Lu", 0.013, 0.5446, 0.7504], ["O", 0.9091, 0.4143, 0.7869], ["O", 0.407, 0.2617, 0.6971], ["O", 0.8538, 0.1684, 0.7912], ["O", 0.5393, 0.1598, 0.5642], ["O", 0.1331, 0.362, 0.6315], ["Y", 0.0574, 0.8563, 0.7122], ["O", 0.031, 0.8974, 0.8591], ["O", 0.9308, 0.5171, 0.6874], ["Y", 0.944, 0.7975, 0.911], ["Y", 0.3351, 0.8581, 0.9117], ["Y", 0.3952, 0.5487, 0.6124], ["Y", 0.5538, 0.8201, 0.6282], ["O", 0.2588, 0.8837, 0.7151], ["O", 0.8412, 0.56, 0.5347], ["O", 0.9253, 0.1992, 0.6844], ["Lu", 0.5813, 0.8334, 0.77], ["Lu", 0.2456, 0.3009, 0.8021], ["Y", 0.186, 0.8455, 0.8129], ["Y", 0.3692, 0.0221, 0.546], ["O", 0.412, 0.5826, 0.7569], ["O", 0.8219, 0.6561, 0.8944], ["O", 0.3369, 0.4037, 0.8492], ["Y", 0.0173, 0.0355, 0.5266], ["O", 0.3974, 0.8346, 0.7998], ["O", 0.3752, 0.407, 0.56], ["O", 0.5765, 0.3642, 0.7887], ["O", 0.4989, 0.7201, 0.9431], ["O", 0.342, 0.5033, 0.6791], ["O", 0.093, 0.4088, 0.5293], ["Lu", 0.9144, 0.2963, 0.8433], ["O", 0.6084, 0.7995, 0.7033], ["O", 0.536, 0.6482, 0.5744], ["O", 0.0344, 0.9822, 0.7702], ["Y", 0.4837, 0.514, 0.9474], ["O", 0.1851, 0.936, 0.5546], ["Lu", 0.2972, 0.6886, 0.7092], ["O", 0.1037, 0.1066, 0.4658], ["O", 0.1149, 0.2409, 0.8469], ["O", 0.1661, 0.9658, 0.9447], ["O", 0.6796, 0.5371, 0.9622], ["O", 0.3709, 0.7432, 0.6409], ["O", 0.6692, 0.3954, 0.5308], ["O", 0.2771, 0.4934, 0.9484], ["Lu", 0.8767, 0.853, 0.6194], ["O", 0.8745, 0.3815, 0.9756], ["Y", 0.7922, 0.3578, 0.6752], ["Lu", 0.8206, 0.4772, 0.9157], ["Lu", 0.0331, 0.5392, 0.6265], ["O", 0.7784, 0.891, 0.8789], ["O", 0.9202, 0.889, 0.4643], ["O", 0.8606, 0.4186, 0.6089], ["O", 0.7402, 0.6996, 0.6268], ["O", 0.0772, 0.6704, 0.9699], ["Y", 0.4303, 0.0248, 0.8264], ["O", 0.6098, 0.1565, 0.4725], ["O", 0.1406, 0.3716, 0.7493], ["O", 0.2188, 0.6004, 0.5833], ["Y", 0.928, 0.731, 0.5214], ["Y", 0.4056, 0.6202, 0.8258], ["O", 0.3094, 0.1879, 0.5106], ["O", 0.3142, 0.1381, 0.7836], ["Lu", 0.7204, 0.524, 0.4815], ["O", 0.8603, 0.8607, 0.6899], ["O", 0.6617, 0.0911, 0.9678], ["Lu", 0.8825, 0.9805, 0.818], ["Y", 0.1698, 0.3848, 0.9019], ["Lu", 0.4976, 0.3035, 0.5167], ["Y", 0.2461, 0.5332, 0.5158], ["O", 0.8327, 0.1595, 0.5138], ["O", 0.8693, 0.3857, 0.4675], ["O", 0.0291, 0.1838, 0.5719], ["O", 0.2622, 0.9951, 0.8628], ["O", 0.5216, 0.9229, 0.8846], ["O", 0.6131, 0.6872, 0.8169], ["Y", 0.9049, 0.3458, 0.5412], ["Y", 0.4968, 0.2015, 0.6342], ["O", 0.5388, 0.901, 0.5634], ["O", 0.8875, 0.116, 0.8767], ["O", 0.1212, 0.6837, 0.6707], ["O", 0.5208, 0.3043, 0.9343], ["O", 0.0898, 0.6225, 0.4716], ["Y", 0.6979, 0.0026, 0.6947], ["Y", 0.5065, 0.4323, 0.7204], ["O", 0.9924, 0.4396, 0.8862], ["O", 0.305, 0.1518, 0.6105], ["O", 0.5313, 0.5699, 0.4805], ["O", 0.5852, 0.1548, 0.8444], ["Lu", 0.5424, 0.3479, 0.8603], ["O", 0.9961, 0.7139, 0.5886], ["Y", 0.3571, 0.0572, 0.7166], ["O", 0.0913, 0.2331, 0.9426], ["Lu", 0.6578, 0.1744, 0.7756], ["O", 0.7408, 0.387, 0.8613], ["O", 0.3555, 0.3878, 0.4676], ["O", 0.8683, 0.9125, 0.5519], ["Lu", 0.697, 0.5278, 0.5882], ["O", 0.1706, 0.1503, 0.7003], ["O", 0.878, 0.8712, 0.9754], ["Lu", 0.094, 0.0762, 0.8931], ["Y", 0.7363, 0.5187, 0.7943], ["Y", 0.6843, 0.057, 0.8968], ["O", 0.529, 0.5425, 0.8803], ["O", 0.3708, 0.8894, 0.982], ["Lu", 0.5131, 0.7519, 0.5118], ["O", 0.5928, 0.4104, 0.6377], ["O", 0.8576, 0.6589, 0.7633], ["O", 0.7353, 0.9575, 0.7733], ["O", 0.7275, 0.9896, 0.6213], ["Lu", 0.693, 0.0309, 0.5538], ["Y", 0.1836, 0.7929, 0.6081], ["Y", 0.0135, 0.1829, 0.7461], ["O", 0.5066, 0.0181, 0.6631], ["Lu", 0.2324, 0.3415, 0.6888], ["O", 0.0548, 0.9341, 0.6412], ["Y", 0.6381, 0.7394, 0.8863], ["Y", 0.2118, 0.2869, 0.5687], ["O", 0.4567, 0.9382, 0.4863], ["Y", 0.7745, 0.6753, 0.699], ["O", 0.6926, 0.4973, 0.7215], ["O", 0.3153, 0.7177, 0.4954], ["O", 0.2653, 0.7212, 0.8639], ["O", 0.1387, 0.7003, 0.7619], ["O", 0.6729, 0.2075, 0.706]]}, "structure_after_r2scan": {"lattice_angstrom": [[10.9, 0.0, 0.0], [0.0, 10.9, 0.0], [0.0, 0.0, 30.869]], "sites_fractional": [["Ga", 0.0139, 0.0011, 0.4294], ["Ga", 0.2511, 0.2183, 0.4547], ["Ga", 0.0006, 0.4861, 0.4417], ["Ga", 0.2267, 0.721, 0.4465], ["Ga", 0.5246, 0.0262, 0.4432], ["Ga", 0.7763, 0.2113, 0.4601], ["Ga", 0.4643, 0.4793, 0.4344], ["Ga", 0.7884, 0.7978, 0.4399], ["P", 0.132, 0.3609, 0.4024], ["P", 0.3763, 0.1245, 0.4001], ["P", 0.1395, 0.8641, 0.3963], ["P", 0.3607, 0.6249, 0.395], ["P", 0.6284, 0.3702, 0.4019], ["P", 0.8716, 0.1271, 0.3972], ["P", 0.6325, 0.8847, 0.3982], ["P", 0.8744, 0.6252, 0.3998], ["Ga", 0.001, 0.2536, 0.3547], ["Ga", 0.2572, 0.001, 0.3536], ["Ga", 0.0018, 0.7473, 0.3534], ["Ga", 0.2426, 0.4921, 0.3532], ["Ga", 0.5011, 0.2521, 0.3555], ["Ga", 0.7511, 0.0034, 0.3517], ["Ga", 0.5002, 0.7507, 0.3546], ["Ga", 0.744, 0.4979, 0.3551], ["P", 0.125, 0.125, 0.309], ["P", 0.375, 0.375, 0.309], ["P", 0.125, 0.625, 0.309], ["P", 0.375, 0.875, 0.309], ["P", 0.625, 0.125, 0.309], ["P", 0.875, 0.375, 0.309], ["P", 0.625, 0.625, 0.309], ["P", 0.875, 0.875, 0.309], ["Ga", 0.0, 0.0, 0.2648], ["Ga", 0.25, 0.25, 0.2648], ["Ga", 0.0, 0.5, 0.2648], ["Ga", 0.25, 0.75, 0.2648], ["Ga", 0.5, 0.0, 0.2648], ["Ga", 0.75, 0.25, 0.2648], ["Ga", 0.5, 0.5, 0.2648], ["Ga", 0.75, 0.75, 0.2648], ["P", 0.125, 0.375, 0.2207], ["P", 0.375, 0.125, 0.2207], ["P", 0.125, 0.875, 0.2207], ["P", 0.375, 0.625, 0.2207], ["P", 0.625, 0.375, 0.2207], ["P", 0.875, 0.125, 0.2207], ["P", 0.625, 0.875, 0.2207], ["P", 0.875, 0.625, 0.2207], ["Ga", 0.0, 0.25, 0.1766], ["Ga", 0.25, 0.0, 0.1766], ["Ga", 0.0, 0.75, 0.1766], ["Ga", 0.25, 0.5, 0.1766], ["Ga", 0.5, 0.25, 0.1766], ["Ga", 0.75, 0.0, 0.1766], ["Ga", 0.5, 0.75, 0.1766], ["Ga", 0.75, 0.5, 0.1766], ["P", 0.125, 0.125, 0.1324], ["P", 0.375, 0.375, 0.1324], ["P", 0.125, 0.625, 0.1324], ["P", 0.375, 0.875, 0.1324], ["P", 0.625, 0.125, 0.1324], ["P", 0.875, 0.375, 0.1324], ["P", 0.625, 0.625, 0.1324], ["P", 0.875, 0.875, 0.1324], ["Ga", 0.9987, 0.0052, 0.0896], ["Ga", 0.2545, 0.2558, 0.083], ["Ga", 0.0008, 0.4989, 0.089], ["Ga", 0.2519, 0.7494, 0.0893], ["Ga", 0.4947, 0.0056, 0.0848], ["Ga", 0.7551, 0.2435, 0.0875], ["Ga", 0.4968, 0.4964, 0.0861], ["Ga", 0.7462, 0.7505, 0.0899], ["P", 0.1246, 0.3901, 0.04], ["P", 0.3753, 0.1297, 0.0336], ["P", 0.1222, 0.877, 0.0489], ["P", 0.3697, 0.6278, 0.0405], ["P", 0.6189, 0.3543, 0.0428], ["P", 0.8904, 0.1301, 0.0404], ["P", 0.6285, 0.8744, 0.0439], ["P", 0.8685, 0.6223, 0.0481], ["Ga", 0.0034, 0.2711, 0.9918], ["Ga", 0.2421, 0.9803, 0.9983], ["Ga", 0.9854, 0.7615, 0.009], ["Ga", 0.1969, 0.5576, 0.9945], ["Ga", 0.5482, 0.2117, 0.9853], ["Ga", 0.7708, 0.987, 0.0032], ["Ga", 0.4851, 0.7738, 1.0], ["Ga", 0.7644, 0.4726, 0.0086], ["Y", 0.0755, 0.1206, 0.6399], ["O", 0.5306, 0.0247, 0.7602], ["O", 0.7265, 0.7286, 0.4907], ["Lu", 0.021, 0.5346, 0.7507], ["O", 0.9163, 0.4086, 0.7883], ["O", 0.4151, 0.2493, 0.6969], ["O", 0.8637, 0.1602, 0.7911], ["O", 0.5479, 0.1501, 0.5644], ["O", 0.1424, 0.3515, 0.6314], ["Y", 0.0649, 0.8433, 0.7124], ["O", 0.0382, 0.8904, 0.8591], ["O", 0.9378, 0.5066, 0.6879], ["Y", 0.9485, 0.794, 0.9111], ["Y", 0.3396, 0.8515, 0.912], ["Y", 0.4014, 0.5381, 0.6125], ["Y", 0.5604, 0.8098, 0.6294], ["O", 0.2656, 0.8731, 0.7137], ["O", 0.8468, 0.5526, 0.5349], ["O", 0.933, 0.1864, 0.6852], ["Lu", 0.588, 0.8271, 0.7705], ["Lu", 0.2536, 0.2932, 0.8027], ["Y", 0.1934, 0.8389, 0.8127], ["Y", 0.3761, 0.0123, 0.5468], ["O", 0.4188, 0.5703, 0.7575], ["O", 0.8286, 0.6515, 0.894], ["O", 0.3452, 0.3928, 0.8507], ["Y", 0.023, 0.0261, 0.5267], ["O", 0.4026, 0.8294, 0.7987], ["O", 0.3806, 0.3976, 0.5599], ["O", 0.584, 0.3551, 0.7892], ["O", 0.5006, 0.715, 0.9432], ["O", 0.3523, 0.4918, 0.6794], ["O", 0.1008, 0.3983, 0.5282], ["Lu", 0.9217, 0.2886, 0.8438], ["O", 0.6161, 0.7908, 0.7041], ["O", 0.5435, 0.6373, 0.575], ["O", 0.0425, 0.97, 0.7702], ["Y", 0.4869, 0.5095, 0.9472], ["O", 0.1899, 0.9271, 0.5551], ["Lu", 0.3051, 0.6772, 0.7098], ["O", 0.1077, 0.1022, 0.4663], ["O", 0.1218, 0.2334, 0.8471], ["O", 0.1677, 0.9573, 0.9446], ["O", 0.6834, 0.5332, 0.9611], ["O", 0.3782, 0.7322, 0.6412], ["O", 0.6751, 0.3876, 0.5314], ["O", 0.2803, 0.4891, 0.9489], ["Lu", 0.8837, 0.842, 0.6199], ["O", 0.8777, 0.378, 0.9761], ["Y", 0.8006, 0.3484, 0.6757], ["Lu", 0.8281, 0.4727, 0.9155], ["Lu", 0.0415, 0.5283, 0.6268], ["O", 0.7837, 0.8847, 0.8778], ["O", 0.925, 0.8841, 0.465], ["O", 0.8701, 0.4091, 0.609], ["O", 0.7467, 0.6892, 0.6276], ["O", 0.0792, 0.668, 0.9699], ["Y", 0.4359, 0.0187, 0.827], ["O", 0.6134, 0.1538, 0.4716], ["O", 0.1468, 0.3602, 0.7495], ["O", 0.2249, 0.5899, 0.5839], ["Y", 0.9352, 0.722, 0.5219], ["Y", 0.4127, 0.614, 0.8256], ["O", 0.3166, 0.177, 0.5109], ["O", 0.3133, 0.127, 0.7835], ["Lu", 0.7248, 0.5171, 0.4819], ["O", 0.8677, 0.8502, 0.6903], ["O", 0.6652, 0.088, 0.9675], ["Lu", 0.8889, 0.9724, 0.8179], ["Y", 0.1775, 0.376, 0.903], ["Lu", 0.5052, 0.2935, 0.5171], ["Y", 0.2537, 0.5241, 0.5161], ["O", 0.837, 0.151, 0.5141], ["O", 0.8739, 0.3789, 0.4675], ["O", 0.0354, 0.1749, 0.5717], ["O", 0.2684, 0.9893, 0.8635], ["O", 0.5274, 0.9154, 0.8842], ["O", 0.6189, 0.6805, 0.8169], ["Y", 0.9124, 0.3364, 0.5411], ["Y", 0.506, 0.1895, 0.6346], ["O", 0.5456, 0.8908, 0.5645], ["O", 0.8945, 0.1079, 0.8771], ["O", 0.1294, 0.6706, 0.6713], ["O", 0.523, 0.2991, 0.9339], ["O", 0.0936, 0.617, 0.4727], ["Y", 0.7079, 0.9941, 0.6953], ["Y", 0.5153, 0.4198, 0.7208], ["O", 0.0004, 0.4311, 0.887], ["O", 0.3152, 0.1392, 0.6092], ["O", 0.534, 0.5605, 0.4813], ["O", 0.5922, 0.1478, 0.8452], ["Lu", 0.5484, 0.3411, 0.861], ["O", 0.0034, 0.7032, 0.5891], ["Y", 0.3645, 0.0459, 0.7171], ["O", 0.0959, 0.226, 0.9433], ["Lu", 0.6662, 0.1679, 0.7763], ["O", 0.7481, 0.3803, 0.8617], ["O", 0.3599, 0.3779, 0.4676], ["O", 0.875, 0.9032, 0.5524], ["Lu", 0.7046, 0.5174, 0.5888], ["O", 0.1792, 0.1391, 0.6993], ["O", 0.8784, 0.8687, 0.9752], ["Lu", 0.0996, 0.0692, 0.8929], ["Y", 0.7434, 0.5121, 0.7949], ["Y", 0.6916, 0.0504, 0.897], ["O", 0.535, 0.5372, 0.8802], ["O", 0.3753, 0.8884, 0.9817], ["Lu", 0.5197, 0.743, 0.5125], ["O", 0.6042, 0.3991, 0.6383], ["O", 0.8663, 0.65, 0.7636], ["O", 0.7438, 0.9485, 0.7726], ["O", 0.7363, 0.9822, 0.6219], ["Lu", 0.6994, 0.0197, 0.5546], ["Y", 0.1912, 0.7829, 0.6089], ["Y", 0.0255, 0.1689, 0.7464], ["O", 0.5153, 0.0067, 0.6639], ["Lu", 0.2405, 0.3309, 0.6891], ["O", 0.0619, 0.9219, 0.6418], ["Y", 0.6434, 0.7324, 0.8867], ["Y", 0.2188, 0.2753, 0.5685], ["O", 0.4688, 0.9307, 0.4871], ["Y", 0.7812, 0.6656, 0.6996], ["O", 0.7006, 0.4879, 0.7225], ["O", 0.3199, 0.7113, 0.4964], ["O", 0.2741, 0.7156, 0.8636], ["O", 0.1489, 0.6901, 0.7623], ["O", 0.6809, 0.1997, 0.7068]]}, "definitions": "The barrier for holes is the channel's valence edge less the insulator's, and that for electrons is the insulator's conduction edge less the channel's. By our own rule, the glass's valence edge passes over one filled level for every 20 anions, which in oxides usually puts it 0.2 to 0.7 eV under the highest, and with nitrogen can put it further. Its conduction edge passes over up to as many empty levels that are spread over fewer than ten atoms.", "run_times": ["r²SCAN and HSE06 on the channel's crystal in our DFT code (8 atoms): 15 s on 16 vCPUs (AMD EPYC).", "melt, quench and vibrations of the glass with PET-MAD, 6 runs (100 atoms): 1,882 to 2,860 s each on 4 vCPUs (AMD EPYC).", "r²SCAN relaxation of the glass in our DFT code, 6 runs (100 atoms): 301 to 1,227 s each on 16 vCPUs (AMD EPYC, Intel Xeon).", "levels of the glass in our DFT code, once with HSE06 and twice with dielectric-dependent PBE0, 6 runs (100 atoms): 494 to 802 s each on 16 vCPUs (AMD EPYC, Intel Xeon).", "melt and quench of the insulator on the channel with PET-MAD, 10 runs (215 atoms): 1,007 to 3,226 s each on 16 vCPUs (AMD EPYC).", "r²SCAN relaxation of the stack in our DFT code, 10 runs (215 atoms): 233 to 725 s each on 16 vCPUs (AMD EPYC, Intel Xeon)."]}